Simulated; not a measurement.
{"formula": "Rb4LiCd3F12", "space_group": "Im-3m", "property": "relaxed structure and formation energy", "method": {"name": "r²SCAN", "program": "dft", "known_error": "On oxides and halides in our tests, it missed measured formation enthalpies by 0.07 eV per atom and volumes by 1% on average. Its competing phases and elements may have used any of our builds. Put on one zero, their energies agreed within 0.13 meV per atom in nine of ten, but about one magnetic run in fifty ended in another state."}, "notes": ["A learned potential took the relaxation's first steps, and DFT finished it. No distortion of lower symmetry was looked for, except any that an order of spins or orbitals brings, so the crystal may be unstable against one.", "The hull is built from a list of measured and predicted phases of these elements, in the same method. Most of those were relaxed by a learned potential and then loosely by DFT, which in a few left the potential's cell as it was.", "The states at the Fermi level are averaged over about 0.1 eV.", "A label such as F1 counts that element's sites, in the structure's order.", "The formation energy is relative to bcc Rb, bcc Li, hcp Cd and F₂ molecules.", "Our list of phases has no other structure of this formula, so none was compared.", "Without a U, r²SCAN can turn an insulating oxide or halide with moments into a metal.", "r²SCAN can give a metal moments that are too large, or that the real one lacks, and can choose the wrong order."], "caution": "Some of these results are doubtful; see the notes after them.", "structure": {"cell": {"a": 8.657}, "sites": [["Rb", "8c", 0.25, 0.25, 0.25], ["Li", "2a", 0, 0, 0], ["Cd", "6b", 0, 0.5, 0.5], ["F", "12d", 0.25, 0, 0.5], ["F", "12e", 0.2496, 0, 0]], "relaxed_in": "r²SCAN", "before_relaxation": {"source": "a calculated one from the Alexandria database", "space_group": "Im-3m", "cell": {"a": 8.837}, "sites": [["Rb", "8c", 0.25, 0.25, 0.25], ["Li", "2a", 0, 0, 0], ["Cd", "6b", 0, 0.5, 0.5], ["F", "12d", 0.25, 0, 0.5], ["F", "12e", 0.2503, 0, 0]]}}, "values": {"formation_energy_eV_per_atom": -2.642, "energy_above_hull_meV_per_atom": 14, "cohesive_energy_eV_per_atom": 3.56, "band_gap_eV": 0.0, "states_at_fermi_level_per_eV_per_atom": 0.28, "unenhanced_sommerfeld_coefficient_mJ_per_K2_per_mol_of_atoms": 0.65, "density_g_per_cm3": 4.68, "volume_Å3_per_atom": 16.22, "magnetic_order": "ferromagnetic", "kind_of_order_is_decided_in_this_method": true, "net_moment_μB_per_formula_unit": 1.0, "dimensions_of_bonding": 3, "is_polar": false, "nearest_neighbours_Å": {"Cd–F": 2.16, "Li–F": 2.16, "Rb–F": 3.06}, "neighbours": {"Rb": "12 F at 3.06 Å [RbF₁₂ cuboctahedron]", "Li": "6 F at 2.16 Å [LiF₆ octahedron]", "Cd": "6 F (4 at 2.16 and 2 at 2.17 Å) [CdF₆ octahedron]", "F1": "2 Cd at 2.16 Å (180° apart) and 4 Rb at 3.06 Å", "F2": "1 Li at 2.16 Å, 1 Cd at 2.17 Å and 4 Rb at 3.06 Å"}, "shortest_distances_of_other_pairs_Å": {"Rb–Li": 3.75, "Rb–Cd": 3.75}, "lowest_mixture_of_other_formulas": [{"formula": "RbCdF3", "space_group": "Pm-3m", "share_of_atoms": 0.75, "formation_energy_eV_per_atom": -2.712, "structure_is_from": "the Materials Project"}, {"formula": "RbF2", "space_group": "I4/mmm", "share_of_atoms": 0.15, "formation_energy_eV_per_atom": -2.038, "structure_is_from": "Alexandria"}, {"formula": "LiF", "space_group": "Fm-3m", "share_of_atoms": 0.1, "formation_energy_eV_per_atom": -3.171, "structure_is_from": "the Materials Project"}], "energy_above_that_mixture_meV_per_atom": 14}, "notes_on_the_results": {"notes": ["Through its 6 F, Li shares corners with 6 Cd. Through its 6 F, Cd shares corners with 2 Li and 4 Cd (Cd–F–Cd 180°). That count leaves out Rb.", "Its Fermi level lies about 0.2 eV below a gap of about 4.8 eV, with 1 hole between them for every 20 atoms. A functional without exact exchange, or a high symmetry, can spread out a carrier that the real crystal traps."]}, "run_times": {"relaxation_and_ground_state": ["The learned potential PET-MAD, first guess at the structure, which DFT may not use (20 atoms): 13 s on 4 vCPUs (Intel Xeon).", "r²SCAN single point, 6 runs (20 atoms): from 12 s (4×4×4 k-mesh, light settings) to 25 s (4×4×4 k-mesh, spin-polarised, light settings) on 4 vCPUs (Intel Xeon), summing to 1.9 min.", "r²SCAN single point, 3 runs (spin-polarised): from 10 s to 31 s (both of those: 40 atoms, 32 k-points, light settings) on 16 vCPUs (Intel Xeon), summing to 52 s.", "r²SCAN relaxation (20 atoms, 5×5×5 k-mesh, spin-polarised, 5 steps): 15 s on 16 vCPUs (Intel Xeon).", "r²SCAN single point with band energies, 2 runs (20 atoms, 7×7×7 k-mesh, spin-polarised): 10 s (bands at 9 k-points) and 16 s (bands at 47 k-points) on 16 vCPUs (Intel Xeon).", "Together these used 33 vCPU-minutes."]}}